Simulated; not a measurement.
{"fragment": "cyclo[CH2CH2CHCHCH2CHCHCH]", "formula": "C8H11", "face": "PtSi(011)", "about": "Part of a network of reactions for the thermal atomic layer deposition of PtSi on itself. The slab was cut from the crystal at rev-vdW-DF2's lattice (a = 5.657, b = 3.626, c = 5.967 Å), and is 8.2 Å thick, with its lowest 50% of atoms held and Si outermost. In rev-vdW-DF2 it had the lowest surface energy of 37 endings of 9 low-index faces that aren't polar, each in its smallest cell, at chemical potentials midway between those of the film's equilibria with its two neighbouring solids. In rev-vdW-DF2's tests of this slab with Cl, CO and an adatom, a finer k-mesh than the energies' moved an energy of adsorption by up to 0.02 eV (1.4%), and more held layers by 0.11 eV (9.7%), where the percentages are of those energies' mean size.", "method": "Plane-wave PAW DFT. rev-vdW-DF2 made the structures and vibrations, from starts that learned potentials proposed, and r²SCAN+rVV10, optB88-vdW and RPBE are single points on those structures. optB88-vdW is close kin to rev-vdW-DF2, so their agreement shows little, and RPBE has no dispersion, so it binds large fragments too weakly. A star marks what is adsorbed. Each fragment is alone in its cell on a clean face, where a film that grows is crowded and rough. Energies are electronic, with no zero-point energy unless they say so. The slab is Pt48Si48, with its lowest 48 atoms held, in a cell of 1.58 nm² by 25 Å, with a dipole correction. Its k-mesh is 2×2 shifted for structures and 2×2 shifted for energies, which are extrapolated from a Gaussian smearing of 0.2 eV. Each energy had a search for lower electronic states. rev-vdW-DF2's also tested for a magnet, and the other methods have spin only where it found one. Free molecules and solids were relaxed in rev-vdW-DF2 too, in cells and meshes of their own, and each method has one cutoff for them and the slab. Atoms count as bonded within 1.22 times the sum of their covalent radii plus 0.1 Å, and hollows of different stacking aren't told apart. Wavenumbers are with the slab held still, so by the reduced mass the stretch of a bond to one of its atoms is too low, by up to about half where that atom is much the lighter.", "search": "The learned potential PET-MAD relaxed 112 starts, which were made by docking it at random sites. It then tried 96 changes to the lowest. Another learned potential relaxed 144 more starts. DFT relaxed 5 of the proposed structures.", "known_errors": ["Against 9 binding energies of H, O and small molecules on Ru, Rh and Ir, derived from measurements, the mean absolute error was 0.33 eV (29% of the mean size) in rev-vdW-DF2, 0.49 (43%) in r²SCAN+rVV10, 0.33 (29%) in optB88-vdW and 0.29 (25%) in RPBE. In rev-vdW-DF2, all of them were too strong. RPBE's error is mostly that of NH₃ and two alkanes, which it binds too weakly or not at all. In rev-vdW-DF2, 7 differences between them of over 0.2 eV (0.61 on average) were 25% off, and 100% had the right sign. So rev-vdW-DF2 missed our pass mark (0.2 eV and 25%, with differences under 50% off and 85% right in sign). Trends between faces are barely tested. No measured case had a halogen, a precursor or a large ligand, or was on Mo or a compound.", "A random 75 early fragments were searched again, about three times as hard and from another seed. In rev-vdW-DF2 that found a state over 0.1 eV lower (3% of a mean formation energy) in 6 of them, by at most 0.8 eV. The larger ones among them had had about 50 to 65 starts on PET-MAD, where later ones have 112."], "first_starts_that_became_something_else_on_PET-MAD": {"[CH]1[CH][CH]2[CH2][CH2][CH][CH]2[CH2]1*": 4, "[CH]1[CH][CH]2[CH2][CH]2[CH][CH2][CH2]1*": 3, "[CH]1[CH][CH2][CH]2[CH][CH]2[CH2][CH2]1*": 2, "[CH]1[CH][CH]2[CH2][CH2][CH][C]2[CH2]1* + H*": 1, "others": 3}, "formation_energy_eV": {"reaction": "8 CH4(g) → cyclo[CH2CH2CHCHCH2CHCHCH]* + 10.5 H2(g)", "rev-vdW-DF2": 6.45, "r²SCAN+rVV10": 7.11, "optB88-vdW": 6.4, "RPBE": 9.15, "range": "2.75 eV, 38% of their mean size (0.71 eV without RPBE)", "signs": "agree"}, "in_rev-vdW-DF2": {"bonded": "C to 1 Pt (×2); C to 1 Si (×3)", "bonds_to_the_slab_Å": {"C1–Pt(s)": [2.42], "C3–Pt(s)": [2.39], "C8–Si(s)": [1.93], "C10–Si(s)": [1.93], "C18–Si(s)": [1.92]}, "own_bonds_Å": {"C1–C3": 1.39, "C3–C5": 1.52, "C5–C8": 1.54, "C8–C10": 1.56, "C10–C12": 1.54, "C12–C15": 1.56, "C1–C18": 1.49, "C15–C18": 1.55}, "bader_charge_e": -1.69, "bader_charges_e": {"C1": -0.07, "C3": -0.09, "C5": 0.04, "C8": -0.6, "C10": -0.6, "C12": 0.03, "C15": 0.03, "C18": -0.58}, "work_function_eV": {"clean": 5.07, "with_it": 4.42}, "d_band_centre_of_the_bonded_atoms_when_clean_eV": -3.52, "largest_move_of_a_slab_atom_Å": 1.34, "poses_and_their_eV_above_it_on_the_structures_mesh": [["C to 1 Pt (×2); C to 1 Si (×3)", 0.0], ["C to 1 Si (×2); C to 1 Pt", 0.15], ["C to 1 Si (×3)", 0.18], ["C to 1 Pt; C to 1 Si (×2)", 0.18], ["C to 1 Si (×2); C to 1 Pt", 0.19]], "structure_Å": "C1 0.00 0.00 1.38; H2 -0.61 0.87 1.12; C3 -0.69 -1.20 1.54; H4 -1.78 -1.13 1.45; C5 -0.19 -2.44 2.27; H6 -0.98 -3.20 2.19; H7 -0.11 -2.20 3.35; C8 1.12 -3.06 1.77; H9 1.24 -4.04 2.26; C10 2.41 -2.23 1.99; H11 3.27 -2.91 1.89; C12 2.47 -1.48 3.33; H13 2.04 -2.08 4.15; H14 3.52 -1.31 3.59; C15 1.74 -0.09 3.25; H16 2.39 0.69 3.68; H17 0.82 -0.10 3.84; C18 1.41 0.30 1.78; H19 1.60 1.37 1.59; Pt(s) -0.11 -1.10 -0.78; Si(s) 0.78 -3.31 -0.12; Si(s) 2.54 -0.80 0.69"}, "notes_on_the_results": {"doubts": ["It moves an atom of the slab by 1.34 Å, so it doesn't simply lie on the face as that was cut."]}, "run_times": ["a search for a fragment's poses with the learned potential PET-MAD (115 atoms): 748 s on 16 vCPUs (AMD EPYC).", "relaxations with a learned potential, and not DFT (115 atoms): 30 s on one shared H100.", "rev-vdW-DF2 relaxation of a slab, 6 runs (96 to 115 atoms): 43 to 248 s each on 16 vCPUs (AMD EPYC, Intel Xeon).", "rev-vdW-DF2 single point on a slab, with a search for lower electronic states, 3 runs (96 to 115 atoms): 25 to 332 s each on 16 vCPUs (AMD EPYC).", "r²SCAN+rVV10 single point on a slab, with a search for lower electronic states, 2 runs (96 to 115 atoms): 137 to 252 s each on 16 vCPUs (AMD EPYC, Intel Xeon).", "optB88-vdW single point on a slab, with a search for lower electronic states, 2 runs (96 to 115 atoms): 42 s each on 16 vCPUs (AMD EPYC).", "RPBE single point on a slab, with a search for lower electronic states, 2 runs (96 to 115 atoms): 25 to 45 s each on 16 vCPUs (AMD EPYC, Intel Xeon).", "rev-vdW-DF2 force constants of an adsorbate by finite differences in the DFT code, 4 runs (115 atoms): 758 to 2,462 s each on 16 vCPUs (Intel Xeon)."]}